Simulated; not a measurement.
{"formula": "SnSO4", "space_group": "P-1", "property": "one free layer's structure and bands, and the energy to peel it off the crystal", "method": {"name": "r²SCAN+rVV10, with HSE06 for the gap that is marked so", "program": "dft", "known_error": "In our tests its exfoliation energies lay within the wide scatter of measurements for three crystals and 35% under the one measurement for a fourth, the gaps of 11 monolayers were on average a fifth narrower than tunnelling spectra give on a substrate (which itself narrows them), and the ionisation energies of three dichalcogenides were within 0.15 eV of the usual values on a substrate, so that with the narrow gaps their affinities came out 0.4 to 0.6 eV too large, while wide-gap BN's ionisation energy was 1.5 eV too small. Those tests were all without HSE06."}, "notes": ["Here k is in the reciprocal vectors of the layer's cell.", "The layer's other figures leave out spin–orbit coupling.", "The layer was relaxed with about 14 Å of vacuum between its images, keeping its symmetry, and wasn't tested for distortions or unstable vibrations. Its cell is converged to about 0.3% by its stress, with any steps made between relaxations in fixed cells.", "The space group and the ground state are the bulk crystal's, as are the sizes of the errors in the later notes, though their warnings about the method hold for the layer too.", "The remaining notes are on the crystal's structure and ground state.", "A crystal with this formula and space group has been made, but this one began from another, predicted structure, and needn't have the same arrangement of atoms.", "The gap in r²SCAN+rVV10 is typically 20 to 30% too narrow, by our tests."], "caution": "Some of these results are doubtful; see the notes after them.", "values": {"exfoliation_energy_meV_per_Å2": 23.4, "exfoliation_energy_meV_per_atom": 64, "exfoliation_energy_without_relaxing_the_layer_meV_per_Å2": 29.4, "layer_band_gap_eV": 5.03, "layer_gap_is_direct": null, "layer_least_direct_gap_eV": 5.11, "layer_least_direct_gap_at": "a point near k = (0.5, −0.27)", "layer_band_gap_hse06_eV": 5.7, "layer_band_gap_with_spin_orbit_eV": 5.01, "layer_ionisation_energy_eV": 6.88, "layer_electron_affinity_eV": 1.84, "layer_magnetic_order": "none", "layer_thickness_between_outermost_nuclei_Å": 3.37, "layer_strain_when_freed_percent": {"least": -2.0, "greatest": 1.4}, "layer_spacing_in_the_crystal_Å": 5.22, "shortest_contact_between_layers_Å": 2.92}, "structure": {"free_layer": {"layer_group_in_its_standard_setting": "p-1", "cell": {"a": 4.782, "b": 6.853, "gamma": 94.74}, "columns": ["element", "x", "y", "height_Å"], "atoms": [["Sn", 0.7459, 0.235, -1.684], ["Sn", 0.2541, 0.765, 1.684], ["S", 0.7229, 0.7429, -0.582], ["S", 0.2771, 0.2571, 0.582], ["O", 0.7353, 0.5731, -1.456], ["O", 0.8637, 0.917, -1.207], ["O", 0.1515, 0.2961, -0.761], ["O", 0.4222, 0.777, -0.307], ["O", 0.5778, 0.223, 0.307], ["O", 0.8485, 0.7039, 0.761], ["O", 0.1363, 0.083, 1.207], ["O", 0.2647, 0.4269, 1.456]], "relaxed_in": "r²SCAN+rVV10"}, "bulk_crystal": {"cell": {"a": 4.742, "b": 5.231, "c": 6.97, "alpha": 89.58, "beta": 83.99, "gamma": 86.05}, "sites": [["Sn", "2i", 0.2412, 0.33, 0.2451], ["S", "2i", 0.2562, 0.1203, 0.7408], ["O", "2i", 0.2041, 0.303, 0.5832], ["O", "2i", 0.1168, 0.2315, 0.9213], ["O", "2i", 0.152, 0.8651, 0.6995], ["O", "2i", 0.4318, 0.9258, 0.2492]], "relaxed_in": "r²SCAN+rVV10", "starting_structure": "a calculated one from the Alexandria database"}}, "ground_state": {"method": "r²SCAN+rVV10", "program": "dft", "energy_above_hull_meV_per_atom": 63, "magnetic_order": "none"}, "notes_on_the_results": {"notes": ["The layer's gap comes out indirect, with its valence top at a point near k = (0.14, 0.48) and its conduction bottom at a point near k = (0.48, 0.28), but by under 0.1 eV, too little for the method to settle.", "In HSE06, by the DFT code, at the same positions and without spin–orbit coupling, the layer's gap is 5.70 eV, indirect by 0.11 eV. The crystal's gap in HSE06 is 4.90 eV.", "In the DFT code's r²SCAN+rVV10, the layer's gap is 5.01 eV with spin–orbit coupling and 5.03 eV without.", "The shortest contact between the crystal's layers is Sn–O, which may be partly a chemical bond, unlike those in the van der Waals crystals of our tests.", "The remaining notes are on the crystal's structure and ground state.", "Another structure of this formula, a measured one (COD 2106908) in space group Pnma, lies 9 meV per atom below the crystal."]}, "run_times": {"this_property": ["r²SCAN+rVV10 single point, 6 runs (12 atoms, 120 k-points): 6 to 8 s each on 16 vCPUs (AMD EPYC), summing to 42 s.", "r²SCAN+rVV10 single point, 3 runs (12 atoms, cell with vacuum): from 11 s to 17 s (both of those: 20 k-points) on 4 vCPUs (AMD EPYC), summing to 42 s.", "r²SCAN+rVV10 relaxation in a fixed cell, 5 runs (12 atoms, 20 k-points, cell with vacuum): from 10 s (6 steps) to 15 s (9 steps) on 16 vCPUs (AMD EPYC), summing to 61 s.", "r²SCAN+rVV10 single point with band energies, 4 runs (12 atoms, cell with vacuum): from 11 s (20 k-points, bands at 70 k-points) to 12 s (16 k-points, bands at 61 k-points) on 16 vCPUs (AMD EPYC), summing to 47 s.", "HSE06 single point with band energies, 2 runs (12 atoms): 15 s (32 k-points, bands at 3 k-points) and 16 s (12 k-points, bands at 4 k-points, cell with vacuum) on 16 vCPUs (AMD EPYC).", "r²SCAN+rVV10+SOC single point with band energies (12 atoms, 12 k-points, bands at 17 k-points, cell with vacuum): 13 s on 16 vCPUs (AMD EPYC).", "Together these used 55 vCPU-minutes."]}}